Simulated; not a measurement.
{"formula": "TaCl3", "space_group": "C2/m", "property": "relaxed structure and ground state", "method": {"name": "r²SCAN", "program": "dft", "spin_orbit_shift_from": {"band gap": "r²SCAN+SOC", "formation energy": "r²SCAN+SOC"}, "in_general": "The crystal is relaxed with density functional theory in a plane-wave PAW code, using r²SCAN, a meta-GGA functional, with spin. DFT starts from a learned potential's guess (PET-MAD or PET-OMat) where that lies near the starting structure, and from the starting structure too where the guess goes far. A few collinear magnetic orders are tried wherever a moment survives, and the relaxation keeps the starting symmetry unless such an order lowers it. All this is at 0 K, for perfectly ordered crystals, without zero-point energy, spin–orbit coupling, a Hubbard U or long-range dispersion forces.", "caveats": ["We have no measured structure of TaCl₃. This layered one is hypothetical, and may not be the solid that was measured."]}, "values": {"volume_Å3_per_atom": 24.41, "density_g_per_cm3": 4.89, "formation_energy_eV_per_atom": -1.439, "cohesive_energy_eV_per_atom": 4.4, "band_gap_eV": 0.6, "least_direct_gap_eV": 0.64, "formation_energy_with_spin_orbit_eV_per_atom": -1.436, "band_gap_with_spin_orbit_eV": 0.62, "magnetic_order": "none"}, "structure": {"cell": {"a": 6.202, "b": 9.874, "c": 6.625, "beta": 105.71}, "sites": [["Ta", "4g", 0, 0.1321, 0], ["Cl", "4i", 0.2478, 0, 0.2712], ["Cl", "8j", 0.2351, 0.3304, 0.2102]], "relaxed_in": "r²SCAN", "starting_structure": "a calculated one from the Alexandria database", "before_relaxation": {"space_group": "C2/m", "cell": {"a": 6.27, "b": 9.908, "c": 7.111, "beta": 105.27}, "sites": [["Ta", "4g", 0, 0.1333, 0], ["Cl", "4i", 0.2424, 0, 0.2536], ["Cl", "8j", 0.2338, 0.3306, 0.1957]]}}, "notes_on_the_results": {"notes": ["Relaxed TaCl₃: space group C2/m, 8 atoms in the primitive cell, 24.41 Å³ per atom, 4.89 g/cm³", "Neighbours: Ta has 6 Cl (2 at 2.41, 2 at 2.45 and 2 at 2.61 Å) and 1 Ta at 2.61 Å [TaCl₆ octahedron, angles 80 to 114°]. Cl1 has 2 Ta at 2.41 Å (66° apart). Cl2 has 2 Ta at 2.45 and 2.61 Å (100° apart).", "The strongest bonds, judged by their lengths, form layers, and the shortest contact between those is Cl–Cl at 3.72 Å.", "DFT ends in this structure both from the starting structure and from a learned potential's guess.", "Formation energy: −1.439 eV per atom, from bcc Ta (space group Im-3m) and Cl₂ molecules.", "Cohesive energy: 4.40 eV per atom, from free atoms. The elements' own are Ta 7.96, Cl 1.30. The calculated values leave out spin–orbit coupling, which lowers the cohesive energy of this crystal by 0.14 eV per atom, to 4.26. That estimate combines the change in its formation energy with those in the elements' own cohesive energies.", "Magnetism: no moments. No lower state came from starting with parallel or opposed spins.", "Band gap (r²SCAN): 0.60 eV, indirect, from the zone-boundary point k = (0, 1, 0) to a point near k = (0.22, 1, 0.35). The least direct gap is 0.64 eV, at the zone-boundary point k = (0, 1, 0). Here k is in the reciprocal axes of the conventional cell.", "Band gap in r²SCAN, with spin–orbit coupling: 0.62 eV, against 0.60 eV without it. With it the least direct gap is 0.66 eV.", "In r²SCAN the coupling raises the formation energy by 0.003 eV per atom, to −1.436."]}, "run_times": {"this_calculation": ["The learned potential PET-MAD, first guess at the structure, which DFT may not use (8 atoms): 10 s on 4 vCPUs (AMD EPYC).", "r²SCAN single point, 7 runs (8 atoms): from 3 s (63 k-points, light settings) to 16 s (63 k-points, spin-polarised, light settings) on 4 vCPUs (AMD EPYC), summing to 66 s.", "r²SCAN relaxation, 2 runs (8 atoms): 5 s (192 k-points, 2 steps) and 10 s (100 k-points, 7 steps) on 16 vCPUs (AMD EPYC).", "r²SCAN relaxation, 2 runs (8 atoms, 48 k-points, 6 steps): 6 to 14 s each on 4 vCPUs (AMD EPYC).", "r²SCAN single point with band energies (8 atoms, 135 k-points, bands at 195 k-points): 11 s on 16 vCPUs (AMD EPYC).", "r²SCAN single point with band energies (8 atoms, 135 k-points, bands at 16 k-points): 6 s on 4 vCPUs (AMD EPYC).", "r²SCAN+SOC single point with band energies (8 atoms, 63 k-points, bands at 11 k-points): 5 s on 16 vCPUs (AMD EPYC).", "Together these used 15 vCPU-minutes."]}}